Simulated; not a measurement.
{"formula": "SrZrP2", "space_group": "R-3m", "property": "surface energy and work function", "of": {"face": "(1 0 -1 4)", "termination": "P, with SrZr at 0.15 Å beneath it as cut"}, "method": {"name": "r²SCAN on a slab", "program": "dft", "known_error": "In our r²SCAN tests, work functions were 0.2 eV too low on average and up to 0.7 (37 faces of 16 crystals), and five elements' mean surface energies within 21% of measurement; compounds' are untested."}, "notes": ["Those differ slightly, which adds to the error of any difference between the runs, and can by itself fail a check.", "The surface stress is rough: in our test on one face of a metal, it went from 0.8 to 1.9 N/m with the mesh and the thickness.", "The cut breaks 6.2 Sr–P (3.02 Å) and 6.2 Zr–P (2.70 Å) bonds per nm², for the two new faces together.", "The slab is bare and stoichiometric. A learned potential (PET-OMat) chose its cut and starting positions, from which r²SCAN relaxed it. A reconstruction may have been missed, and no other thickness was tried."], "values": {"surface_energy_J_per_m2": 0.62, "work_function_eV": 3.8, "tensile_surface_stress_averaged_over_directions_N_per_m": 1.1, "outer_atoms_move_out_from_slab_middle_A": {"P": 0.01}}, "structure": {"cell": {"a": 3.936, "c": 20.681}, "sites": [["Sr", "3a", 0, 0, 0], ["Zr", "3b", 0, 0, 0.5], ["P", "6c", 0, 0, 0.2369]], "relaxed_in": "r²SCAN", "starting_structure": "a calculated one, made by putting other elements into a structure from the Materials Project or the Crystallography Open Database and relaxing it with the learned potential PET-OMat", "slab": {"atoms": 20, "thickness_A": 14.2, "surface_cell": {"a": 3.94, "b": 8.26, "gamma": 90.0}}}, "ground_state": {"method": "r²SCAN", "program": "dft", "energy_above_hull_meV_per_atom": 0, "magnetic_order": "none"}, "run_times": {"this_property": ["The learned potential PET-OMat, first guess at the structure, which DFT may not use (4 atoms): 8 s on 4 vCPUs (Intel Xeon).", "The learned potential PET-OMat, screening and relaxations of candidate slabs, 3 runs (at most 112 atoms): from 32 s (1 face) to 2.8 min (13 faces) on 16 vCPUs (AMD EPYC), summing to 4.6 min.", "r²SCAN relaxation in a fixed cell (20 atoms, 50 k-points, cell with vacuum, 4 steps): 75 s on 4 vCPUs (Intel Xeon Platinum 8488C).", "r²SCAN single point, 2 runs: 23 s (4 atoms, 2,254 k-points) and 62 s (20 atoms, 98 k-points, cell with vacuum) on 4 vCPUs.", "r²SCAN relaxation in a fixed cell, 3 runs (cell with vacuum): from 29 s (16 atoms, 60 k-points, 5 steps) to 1.8 min (40 atoms, 25 k-points, 7 steps) on 16 vCPUs, summing to 2.8 min.", "r²SCAN single point, 4 runs: from 29 s (8 atoms, 1,120 k-points) to 47 s (40 atoms, 56 k-points, cell with vacuum) on 16 vCPUs, summing to 2.5 min.", "r²SCAN single point (16 atoms, 112 k-points, cell with vacuum): 17 s on 16 vCPUs (AMD EPYC).", "Together these used 2.9 vCPU-hours.", "These runs were for 4 cuts of its faces together."]}}